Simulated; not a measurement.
{"formula": "Ag2ScInS4", "space_group": "I-4", "property": "lattice thermal conductivity", "of": {"temperature_K": 300}, "method": {"name": "the phonons' Boltzmann equation with three-phonon, four-phonon and isotope scattering, and wave-like tunnelling between branches, on forces from r²SCAN", "program": "The DFT code, phono3py 4.13 and FourPhonon 1.3, with our own scripts for the force constants", "known_error": "In our test of r²SCAN near 300 K on 7 crystals with such strongly damped phonons, it was typically a factor of 1.4 from the measured value, and mostly too low."}, "notes": ["The crystal is taken as perfectly ordered, and any mixing of its elements on one kind of site, as in a solid solution, would usually lower the conductivity, and greatly if their masses differ widely.", "The conductivity is a mean over directions, for the perfect lattice as it is at 0 K, whether or not that survives to this temperature.", "The force constants were fitted to the forces in 178 randomly displaced supercells, with Born charges found by perturbation theory with r²SCAN.", "The strongest bonds set the cubic forces' share, which says little of a loosely held atom.", "The carriers' medians are weighted by the heat that each mode carries, and that of the free path needn't be the product of the other two. These medians follow whichever modes still carry the heat, so more scattering can raise them.", "Branches are counted from the lowest at each wavevector.", "The phonons' mesh has 1,210 wavevectors, and a listed mode's share of the heat is that of all its equivalent wavevectors together. The modes nearest Γ also stand for the longer waves that the mesh misses, so their shares, and those of the lowest frequencies, depend on the mesh. The four-phonon rates are sampled at random, so the lifetime and share of a mode that is scattered mostly that way can be far off.", "Tunnelling between branches is in the conductivity, and is left out of the shares of the heat and of the medians.", "An element's sites are numbered in the order in which the structure lists them.", "Wavevectors q are in the reciprocal axes of the conventional cell.", "The remaining notes are on the crystal's structure and ground state.", "r²SCAN puts Cu's and Ag's filled d levels too high, so such a compound's gap is typically 0.6 to 1.1 eV too narrow, and can close."], "caution": "Some of these results are doubtful; see the notes after them.", "values": {"conductivity_W_per_m_K": 0.59, "conductivity_by_axis_W_per_m_K": {"a": 0.62, "b": 0.62, "c": 0.54}, "isotopically_pure_conductivity_W_per_m_K": 0.59, "conductivity_in_100_nm_grains_W_per_m_K": 0.48, "conductivity_by_axis_within_one_100_nm_grain_W_per_m_K": {"a": 0.5, "b": 0.5, "c": 0.45}, "frequency_below_which_heat_is_carried_in_100_nm_grains_cm-1": {"50%": 25, "90%": 97}, "percent_of_heat_by_the_lowest_three_branches_in_100_nm_grains": 64, "lattice_thermal_diffusivity_mm2_per_s": 0.38, "isochoric_heat_capacity_MJ_per_m3_K": 1.56, "heat_carriers": {"median_free_path_nm": 17, "median_speed_km_per_s": 1.4, "median_lifetime_ps": 11, "percent_of_heat_capacity_that_carries_half_the_heat": 0.5}, "frequency_below_which_heat_is_carried_cm-1": {"50%": 22, "90%": 90}, "percent_of_heat_by_frequency_cm-1": {"0 to 20": 45, "20 to 40": 30, "40 to 60": 10, "60 to 80": 3, "80 to 100": 6, "100 to 120": 1, "120 to 140": 1, "140 to 160": 1, "160 to 180": 0, "180 to 200": 0, "over 200": 5}, "percent_of_heat_by_branch": {"1": 34, "2": 27, "3": 11, "4": 3, "5": 7, "6": 3, "7 to 24": 15}, "modes_that_carry_the_most_heat": [{"branch": 1, "at": "q = (1/11, 0, 0)", "equivalent_wavevectors": 4, "frequency_cm-1": 8, "speed_km_per_s": 1.6, "lifetime_ps": 120, "percent_of_heat": 7.8}, {"branch": 1, "at": "q = (1/11, 0, 1/5)", "equivalent_wavevectors": 8, "frequency_cm-1": 10, "speed_km_per_s": 1.2, "lifetime_ps": 61, "percent_of_heat": 4.4}, {"branch": 3, "at": "q = (0, 0, 1/5)", "equivalent_wavevectors": 2, "frequency_cm-1": 23, "speed_km_per_s": 3.7, "lifetime_ps": 20, "percent_of_heat": 4.3}, {"branch": 2, "at": "q = (1/11, 0, 0)", "equivalent_wavevectors": 4, "frequency_cm-1": 9, "speed_km_per_s": 1.7, "lifetime_ps": 51, "percent_of_heat": 3.7}, {"branch": 2, "at": "q = (1/11, 0, 1/5)", "equivalent_wavevectors": 8, "frequency_cm-1": 17, "speed_km_per_s": 1.9, "lifetime_ps": 21, "percent_of_heat": 3.5}, {"branch": 2, "at": "q = (1/11, 1/11, 0)", "equivalent_wavevectors": 4, "frequency_cm-1": 16, "speed_km_per_s": 1.9, "lifetime_ps": 36, "percent_of_heat": 2.9}, {"branch": 2, "at": "q = (1/11, 1/11, 1/5)", "equivalent_wavevectors": 8, "frequency_cm-1": 13, "speed_km_per_s": 1.4, "lifetime_ps": 33, "percent_of_heat": 2.6}, {"branch": 3, "at": "q = (1/11, 0, 0)", "equivalent_wavevectors": 4, "frequency_cm-1": 20, "speed_km_per_s": 3.8, "lifetime_ps": 6.3, "percent_of_heat": 2.3}], "heat_capacity_weighted_anharmonic_linewidth_percent_of_frequency": 5.0, "that_linewidth_without_four_phonon_scattering_percent": 3.0, "cubic_forces_at_classical_thermal_displacements_percent_of_harmonic": 24, "four_phonon_percent_of_heat_carrying_phonons_scattering": 37, "tunnelling_percent_of_conductivity": 19}, "structure": {"cell": {"a": 5.837, "c": 11.459}, "sites": [["Ag", "2a", 0, 0, 0], ["Ag", "2c", 0, 0.5, 0.25], ["Sc", "2b", 0, 0, 0.5], ["In", "2d", 0, 0.5, 0.75], ["S", "8g", 0.2352, 0.2489, 0.6241]], "relaxed_in": "r²SCAN", "starting_structure": "a calculated one from the Alexandria database"}, "ground_state": {"method": "r²SCAN", "program": "dft", "energy_above_hull_meV_per_atom": 75, "magnetic_order": "none"}, "notes_on_the_results": {"notes": ["The conductivity would be 72% higher without four-phonon scattering, and unchanged in the relaxation-time approximation.", "Our own correction for the longest sound waves, which phono3py's mesh samples poorly, gives 12% of the conductivity.", "The grains' walls are taken to scatter every phonon. The conductivity in grains includes 0.12 W/(m K) of tunnelling, which was calculated again with the walls' scattering added to the modes' widths. The values by axis within one grain include tunnelling.", "Tunnelling isn't calculated again for the mean values without four-phonon scattering and with one isotope of each element, but is held at 0.11 W/(m K).", "By the fitted force constants, the lowest optical mode at Γ is 32 cm⁻¹, moving the atoms mostly perpendicular to c, with 81% of its kinetic energy on Ag (43% on Ag1 and 38% on Ag2) and 13% on S; and the lowest mode of the waves that double the cell, at q = (1/2, 1/2, 0), is 25 cm⁻¹, with 81% of its kinetic energy on Ag (42% on Ag1 and 39% on Ag2) and 14% on S. Under 40 cm⁻¹ the fit can be off by tens of cm⁻¹, and can hide a weak instability. A mode can be low because its atoms are heavy, so these shares needn't show which atom is held most loosely.", "At 300 K its phonons are strongly damped. Heat then also shifts their frequencies, which is left out, and can change the value by a third or more.", "A separate calculation of its harmonic spectrum, by frozen waves, found no imaginary mode at its own wavevectors."]}, "run_times": {"this_property": ["Drawing of randomly displaced supercells: 2 s on 4 vCPUs (Intel Xeon).", "r²SCAN single point, 96 runs: from 5 s (32 atoms, 12 k-points) to 21 s (40 atoms, 12 k-points) on 16 vCPUs, summing to 16 min.", "r²SCAN single point, 86 runs: from 12 s (24 atoms, 9 k-points) to 47 s (40 atoms, 6 k-points) on 4 vCPUs, summing to 37 min.", "r²SCAN DFPT permittivity and Born charges with their ground state (8 atoms, 75 k-points, further k-points of its own for the field's response): 14 s on 16 vCPUs (Intel Xeon).", "phono3py and FourPhonon, phonon Boltzmann transport with three-phonon scattering and randomly sampled four-phonon processes, after a fit of force constants to given forces (8 atoms, 1,210 three-phonon q-points): 2.4 min on 16 vCPUs (AMD EPYC).", "Together these used 7.5 vCPU-hours."]}}